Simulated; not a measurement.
{"formula": "TiFe", "space_group": "Pm-3m", "property": "sound speeds, the Debye temperature, and rough estimates of the thermal conductivity", "method": {"name": "Christoffel's equation for sound, starting from the crystal as relaxed in rVV10", "program": "VASP 6.6.1", "run_in": "rVV10", "by_quantity": ["Debye temperature, longitudinal speed of sound, transverse speed of sound: rVV10, from the elastic constants"], "in_general": "The elastic constants, from strained cells in the ground state's own method, give the speeds and the Debye temperature. Cahill's model gives the conductivity of a glass, and Slack's formula a rough one for the crystal, with no scattering calculated and the anharmonicity guessed from Poisson's ratio. In our test on 51 measured crystals, with r²SCAN's elastic constants, Slack's was typically off by a factor of 2.6, either way. The ground state's own program gives the stresses. Our own scripts fit the elastic constants to them, and apply the published formulas."}, "values": {"longitudinal_sound_speed_of_a_polycrystal_in_km/s": 7.06, "shear_sound_speed_of_a_polycrystal_in_km/s": 3.9, "Debye_mean_of_the_sound_speeds_in_km/s": 4.31, "highest_sound_speed_in_any_direction_in_km/s": 7.63, "lowest_sound_speed_in_any_direction_in_km/s": 3.47, "acoustic_impedance_of_a_polycrystal_in_MRayl": 46.7, "Debye_temperature_from_the_elastic_constants_in_K": 546, "least_lattice_thermal_conductivity_at_300_K_by_Cahill's_model_in_W/(m_K)": 1.21, "lattice_thermal_conductivity_at_300_K_by_Slack's_formula_in_W/(m_K)": null}, "structure": {"cell": {"a": 2.964}, "sites": [["Ti", "1a", 0, 0, 0], ["Fe", "1b", 0.5, 0.5, 0.5]], "relaxed_in": "rVV10", "starting_structure": "a measured one from the Crystallography Open Database"}, "notes_on_the_results": {"notes": ["Sound, from the elastic constants by VASP's rVV10: in a polycrystal 7.06 km/s lengthwise and 3.90 in shear, from a bulk modulus of 195 GPa, a shear modulus of 101 GPa and a density of 6.61 g/cm³. Its acoustic impedance is 46.7 MRayl.", "The three waves' speeds in km/s are 7.63, 3.47 and 3.47 along a. Over all directions they range from 3.47 to 7.63.", "Debye temperature: 546 K, from a mean speed of 4.31 km/s, which is over the single crystal's directions and weights the slowest waves most.", "Cahill's model gives 1.21 W/(m K) at 300 K for the conductivity that its lattice would have as a glass, which is roughly the least that it could have.", "In rVV10 it is a metal, whose electrons carry and scatter heat, so Slack's estimate is left out."]}, "run_times": {"this_calculation": ["The learned potential PET-OMat, finite-difference Hessian to precondition DFT's relaxation, 2 runs (2 atoms): 1 s each on 4 vCPUs (AMD EPYC).", "VASP, rVV10 relaxation in a fixed cell for the elastic constants, 2 runs (2 atoms, 27×27×27 k-mesh, 1 step): 3.1 to 3.7 min each on 16 vCPUs.", "Together these used 1.8 vCPU-hours."]}}